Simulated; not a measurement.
{"title": "the first reaction of F₂ near the Si–C back bond of (*C)₃SiH, on 4H-SiC(0001), with one H on each top Si atom", "sort": "an etchant's first reaction at a bond", "process": "chemical etching, by neutral molecules or atoms in a vacuum, with no ions, light or solvent", "equation": "the surface + F₂(g) → F (on its neighbour H109) + F (on the site's own Si85), with the surface's Si85–H109 parted, which frees HF", "notation": "A star marks an atom that is bound to the rest of the solid, a dot a dangling bond, and (g) one molecule or atom in the gas.", "surface": "4H-SiC(0001), with one H on each top Si atom.", "molecules": ["F₂, fluorine"], "method": {"slab": "The slab was cut from the bulk crystal, with 4 bilayers and an H-capped back. The lowest bilayer and its H are held. For this record DFT relaxed all but the 36 held atoms of the slab's 120 (Si₄₈C₄₈H₂₄), in a periodic cell of 10.65 by 10.65 Å at 120° (0.98 nm²) that is 27.5 Å high. The cell's sides and the held atoms' places were set beforehand, with our DFT code, another plane-wave PAW code.", "dft": "Plane-wave PAW DFT in VASP 6.6.1, with a cutoff of 500 eV, the Γ point alone, Gaussian smearing of 0.01 eV and a dipole correction. Each gas is one molecule in a box, at the same cutoff. The PAW datasets are VASP's C_GW_new, F_GW_new, H_GW and Si, whose projectors are applied in real space on slabs. Structures were converged on r²SCAN+rVV10's own forces, to 0.03 eV/Å unless a doubt says otherwise, by our optimiser, in which a learned potential only chooses the next point. Each energy is then a single point from a fresh start, with its total moment held at a whole number. Where a closed shell on a slab had orbitals that polarise easily, or a narrow gap, a start with opposed moments was tried too, and a triplet if that won, if the gap was narrow or, in r²SCAN+rVV10, if one atom had filled and empty levels close together. A molecule with a small gap was tried at other total moments. Other methods began from r²SCAN+rVV10's moments, and on a slab kept an open shell's total. The lowest state is given, and that search can miss a lower one. The values in HSE06-D3(BJ), rev-vdW-DF2 and RPBE are such single points on r²SCAN+rVV10's structures, and not those methods' own minima or saddles. RPBE has no dispersion term, so can put a state that dispersion binds, as it does a large adsorbed molecule, far too high. Short launches in RPBE start each run, seed its spins, and print the charges of r²SCAN+rVV10's orbitals, which they then hold still. Their energies and forces, of which VASP can warn, aren't used. HSE06's exact exchange is on VASP's coarser grid (PRECFOCK = Fast), which by an estimate puts about 1% of such cases off by 0.02 to 0.05 eV, or over 10% of a small value.", "search": "Paths were searched with the potential PET-MAD (PET-MAD-S 1.6, learned from r²SCAN without spin), with D3(BJ) added. From 7 choices of reacting atoms it relaxed 114 poses with the bonds half made, tried to climb from 20 of them to saddles, and drove the bonds from 10 other starts, and found 11 paths, repeats included. The choices were of these sorts: end on; side on. One of the lowest paths was then tried in DFT. A lower path, or another reaction altogether, may exist. Any barrier between the gas and the path's start wasn't searched for in DFT. Beside those counts, a second search from 40 new starts, with another learned potential, offered DFT no further path. Paths that begin after some other reaction were refused.", "clusters": "A value “on a cluster” is the slab's in HSE06-D3(BJ), plus the named method's less HSE06-D3(BJ)'s on C3H10F2Si, which is cut from each structure around the reacting atoms, with H on its 9 cut bonds. A gas is its own cluster. Those runs are PySCF's, all-electron and scalar-relativistic (X2C), with density fitting and no counterpoise correction. The functionals are in x2c-TZVPPall with added diffuse functions, and the VV10 and rVV10 terms are evaluated on densities that were converged without them. CCSD(T) is on restricted Hartree–Fock orbitals in x2c-TZVPPall, with a frozen core, and without the empty natural orbitals that MP2 and HSE06 hardly fill. MP2 adds those orbitals and the step to x2c-QZVPPall with diffuse functions, without extrapolating. Whatever the cluster leaves out, such as most of a molecule's binding by dispersion, stays the hybrid's. As a test of the cut, the change from r²SCAN+rVV10 to HSE06-D3(BJ) in the reaction energy differs by 0.04 eV between cluster and slab, or 1% of that value. In six steps of deposition, ωB97M-V's values on a cluster lay a mean 0.07 eV (6%) from its values on the whole slab in our DFT code, mostly binding more, and 0.19 eV (25%) for one adsorption.", "zero_point_terms": "They are harmonic, from the vibrations of 7 atoms at and around the reacting bonds, with all the others held. DFT's are from central differences of 0.03 Å, which soften the turning of an X–H, so that a free H₂'s or HF's reads up to about 200i cm⁻¹. "}, "known_errors": ["Where 17 saddles from the same search were set against experiments, mostly for small molecules on silicon and metals, r²SCAN+rVV10's energy from the gas was off by 0.38 eV on average (70% of their mean size), and too low in 16. Against seven measured activation energies of eliminations from silanes, halodisilanes and germanes in the gas, r²SCAN+rVV10 with zero-point terms was off by 0.18 eV on average (8%), and missed our mark on the changes between like reactions (0.28 eV off, or about 100% of their mean size). On those molecules ωB97M-V (7%) and CCSD(T) (5%) met our marks. The highest step of one atom's removal didn't predict the measured activation energies of eight whole etches of Si and SiO₂, and missed our mark. Three of those, all by halogens or their atoms, had a stage for which no path to a stable product was found, and the other five were off by 0.8 eV on average (about 80%). These checks, and any counts of repeated searches, are from calculations in our DFT code, another code. The quickest 26 of 28 steps that were searched afresh in both codes had the same sort of outcome, though in one a search found only a part of the path. Their r²SCAN+rVV10 barriers and other energies differed by a mean 0.018 eV (under 2%), and by at most 0.05 eV but for two reaction energies (0.13 and 0.28 eV), whose searches probably found different products. The other 2 weren't compared.", "In a random 44 steps with a whole barrier, a harder search from another seed moved that by a mean 0.04 eV (3%), and lowered no highest saddle by over 0.05 eV, but in two it found only a barrier 0.3 or 0.5 eV (5 or 48%) higher. Of eight with a partial or stray path, it lowered one by 1.05 eV (75% of those barriers' mean). Of 11 with no barrier, it gave a saddle in one. ", "Energies are electronic ones, extrapolated to no smearing, with no zero-point, thermal or entropy terms and no spin–orbit coupling. They hold for this slab and coverage, and the slab's size wasn't varied for this case.", "Only this bond was searched, so the etchant may react more easily at another. "], "doubts": ["Some of these results are doubtful; see the notes after them."], "reacting_bonds": {"mechanism_searched": "A search for the cleavage of just this bond found no path from the whole etchant and surface. So this one asked only for one F–F bond's parting beside it, and the equation tells what followed.", "how_the_search_began": "end on", "bonds_to_break": ["F121–F122"], "pairs_that_the_search_drew_together": ["Si85–F121"]}, "outcome": "No barrier was found along this path. DFT followed it downhill to the reacted state. It starts 0.09 eV below the reactants apart, with the gas's nearest atom 2.6 Å from one of the surface's.", "values": [{"quantity": "barrier from the path's start to its end", "definition": "No saddle was found, in r²SCAN+rVV10. The other methods didn't test that.", "eV": {"r²SCAN+rVV10": 0.0}}, {"quantity": "reaction energy", "definition": "The energy of the path's end less that of the reactants apart. It's negative where the step releases energy. The product is the minimum in which this path ends, and may not be the lowest.", "eV": {"r²SCAN+rVV10": -7.27, "CCSD(T) on a cluster": -7.32, "HSE06-D3(BJ)": -7.24, "rev-vdW-DF2": -6.92, "RPBE": -6.6, "ωB97M-V on a cluster": -7.31}, "agreement": "The slab's 3 methods with dispersion agree on the sign, and span 0.35 eV, or 5% of r²SCAN+rVV10's value. RPBE, without dispersion, has the same sign as r²SCAN+rVV10.", "zero_point_term_to_add_eV": {"r²SCAN+rVV10": 0.09}}], "states": {"about": "All of these are r²SCAN+rVV10's, unless a key names another method. An atom's number is its place in the cell, and a bonded neighbour is any atom within about 1.3 times the sum of the covalent radii, which at a saddle can be a mere contact. Energies count from the surface before the step, with any arriving gas far away. Stiff vibrations are the harmonic ones above 1300 cm⁻¹, of the atoms around the reacting bonds alone. A slab's gap and edges are those of the whole thin slab at its k-points, surface states and underside included, so they aren't the material's own. Where a molecule has no bound empty level, its LUMO is a state of its box. The dipole is the whole cell's, and is positive where its positive end is on top. Bader's charges are from VASP's smooth valence density, in basins that critic2 found, and in tests lay up to 0.23 e from those of our DFT code (about 6% of Si's, and 10% of H's). ", "in_order": [{"state": "the surface before the step", "is": "a minimum", "stiff_vibrations_per_cm": [2177], "bonded_neighbours_Å": {"Si85": "H109 1.49, C82 1.88, C83 1.88, C73 1.88"}, "bader_charges_e": {"Si85": 2.73}, "gap_eV": {"r²SCAN+rVV10": 2.84, "HSE06-D3(BJ)": 3.44}, "band_edges_from_the_vacuum_eV": {"r²SCAN+rVV10": {"highest_filled": -6.13, "lowest_empty": -3.29}, "HSE06-D3(BJ)": {"highest_filled": -6.51, "lowest_empty": -3.07}}, "dipole_e_Å": -1.04}, {"state": "the arriving gas", "is": "a molecule of F₂", "lengths_Å": {"F121–F122": 1.4}, "bonded_neighbours_Å": {"F121": "F122 1.40", "F122": "F121 1.40"}, "bader_charges_e": {"F121": 0.0, "F122": 0.0}, "homo_lumo_gap_eV": {"r²SCAN+rVV10": 4.66, "HSE06-D3(BJ)": 7.13}}, {"state": "the path's start", "is": "no minimum, but the point from which DFT's free relaxation began, as the potential's search placed it", "energy_eV": -0.09, "lengths_Å": {"F121–F122": 1.41, "Si85–F121": 3.89}}, {"state": "the path's end", "is": "a minimum", "energy_eV": -7.27, "lengths_Å": {"F121–F122": 2.71, "Si85–F121": 4.08}, "stiff_vibrations_per_cm": [3881], "bonded_neighbours_Å": {"Si85": "F122 1.63, C82 1.86, C83 1.86, C73 1.86", "F121": "H109 0.93", "F122": "Si85 1.63"}, "bader_charges_e": {"Si85": 2.91, "F121": -0.78, "F122": -0.87, "sum over the atoms from the gas": -1.64}, "gap_eV": {"r²SCAN+rVV10": 2.82, "HSE06-D3(BJ)": 3.42}, "dipole_e_Å": -1.42, "other_bonds_since_the_reactants": "Si85–F122 and H109–F121 formed, and Si85–H109 parted"}]}, "structures": {"about": "Positions in Å of the reacting groups and the atoms that hold them, with the vacuum along +z. The minima and saddles are r²SCAN+rVV10's. The slab is periodic in its plane, so two bonded atoms may be printed a cell apart.", "the path's start": "C73 -0.89 4.62 14.65; C82 -3.55 3.08 14.65; C83 -3.55 6.15 14.65; Si85 -2.66 4.62 15.27; H109 -2.67 4.62 16.76; F121 -3.30 5.92 18.88; F122 -3.58 6.74 19.99", "the path's end": "C73 -0.89 4.61 14.65; C82 -3.55 3.08 14.66; C83 -3.55 6.15 14.65; Si85 -2.66 4.61 15.21; H109 -3.35 3.75 18.25; F121 -3.78 3.22 18.88; F122 -2.66 4.62 16.84"}, "notes_on_the_results": {"doubts": ["It ends on a hexagonally stacked bilayer, which is one of this polytype's two sorts of terrace.", "By the path's end, Si85–H109 parted too. The search didn't ask for that, and the energies include it."]}, "run_times": ["search for the step's paths with the learned potential PET-MAD and D3(BJ), 2 runs (122 atoms): 3,041 to 6,778 s each on 16 vCPUs (AMD EPYC).", "starts for a second search with the learned potential PET-MAD and D3(BJ), 2 runs (122 atoms): 270 to 447 s each on 8 vCPUs (AMD EPYC).", "searches for saddles and their ends with a learned potential, and not DFT, 2 runs (122 atoms): 25 to 210 s each on one shared H100.", "search for the lowest product with the learned potential PET-MAD and D3(BJ) (122 atoms): 528 s on 16 vCPUs (AMD EPYC).", "single points of a molecule or a capped cluster in HSE06-D3(BJ), ωB97M-V, r²SCAN+rVV10, in a triple-zeta basis, in PySCF, 4 runs (2 to 16 atoms): 13 to 95 s each on 8 vCPUs (AMD EPYC).", "CCSD(T) of a molecule or a capped cluster in a triple-zeta basis, with MP2 in a quadruple-zeta one, in PySCF, 4 runs (2 to 16 atoms): 7 to 175 s each on 8 vCPUs (AMD EPYC).", "search for open lines to the bond with the learned potential PET-MAD and D3(BJ) (122 atoms): 1,223 s on 16 vCPUs (AMD EPYC).", "search for an intact product with the learned potential PET-MAD and D3(BJ) (122 atoms): 587 s on 16 vCPUs (Intel Xeon)."]}